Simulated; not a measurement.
{"formula": "MnNi9Ga2", "space_group": "P4/mmm", "property": "magnetic ground state among collinear orders", "method": {"name": "r²SCAN", "program": "dft", "known_error": "On metals of V to Ni other than oxides and halides in our tests, it told rightly whether a magnet has a net moment or is an antiferromagnet in 82 of 96, made strong magnets' net moments 14% too large on average, and gave moments to 13 of 22 that have no magnetic order. Its competing phases and elements may have used any of our builds. Put on one zero, their energies agreed within 0.13 meV per atom in nine of ten, but about one magnetic run in fifty ended in another state."}, "notes": ["The moments are spins alone, and a site's is that within a sphere whose radius is about 0.4 of its atom's shortest bond.", "A label such as Ni1 counts that element's sites, in the structure's order.", "Moments that are too large can reverse the polarisation's sign, as they do in iron.", "In our tests r²SCAN made most magnetic metals' net moments too large, a few by over half. A weak moment can be several times too large, and even a large one may not be real."], "caution": "Some of these results are doubtful; see the notes after them.", "values": {"magnetic_order": "ferromagnetic", "kind_of_order_is_decided_in_this_method": true, "net_moment_μB_per_formula_unit": 7.32, "magnetisation_T": 0.64, "site_moments_μB": {"Mn": 3.52, "Ni1": 0.67, "Ni2": 0.34, "Ni3": 0.41, "Ni4": 0.55, "Ga": -0.04}, "spin_polarisation_at_fermi_level_percent": -29, "list_of_orders": [{"order": "parallel spins", "energy_meV_per_magnetic_atom": 0}, {"order": "spins opposed in none of the Mn–Mn pairs at 3.55 Å, none at 5.02 Å and half at 10.57 Å", "energy_meV_per_magnetic_atom": 5.1}, {"order": "spins opposed in none of the Mn–Mn pairs at 3.55 Å, none at 5.02 Å and all at 10.57 Å", "energy_meV_per_magnetic_atom": 11.5}, {"order": "spins opposed in half of the Mn–Mn pairs at 3.55 Å, half at 5.02 Å and all at 10.57 Å", "energy_meV_per_magnetic_atom": 48}, {"order": "spins opposed in all of the Mn–Mn pairs at 3.55 Å, none at 5.02 Å and all at 10.57 Å", "energy_meV_per_magnetic_atom": 58}]}, "structure": {"cell": {"a": 3.548, "c": 10.586}, "sites": [["Mn", "1a", 0, 0, 0], ["Ni", "1c", 0.5, 0.5, 0], ["Ni", "2e", 0, 0.5, 0.5], ["Ni", "2h", 0.5, 0.5, 0.334], ["Ni", "4i", 0, 0.5, 0.1672], ["Ga", "2g", 0, 0, 0.3337]], "relaxed_in": "r²SCAN", "starting_structure": "a calculated one from the Materials Project"}, "ground_state": {"method": "r²SCAN", "program": "dft", "energy_above_hull_meV_per_atom": 6}, "notes_on_the_results": {"notes": ["By their coarse meshes of k-points, the list's energies can be several meV off.", "The polarisation is averaged over about 0.1 eV, and is negative since it favours the minority spin.", "This is the lowest state found from nine collinear starts. The list's distances and energies, per magnetic atom, are from rougher runs with fewer k-points, on the structure relaxed from parallel spins. With the two compared states relaxed and with the full k-points, the best other state of short period (spins opposed in none of the pairs at 3.55 Å, none at 5.02 Å and all at 10.57 Å) lies 11.2 meV per magnetic atom higher. An order that turns over less often, as with two layers up and two down, or unevenly, as with one spin in four, lies closer to parallel spins, at +5.7 meV per magnetic atom with the full k-points, but isn't counted as the best other state. The list leaves out further states, from +59 up. The atoms that count as magnetic here are all of the Mn and 5/9 of the Ni."]}}